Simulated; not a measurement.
{"formula": "Zn2VO(PO4)2", "space_group": "I4cm", "property": "shifts of the vibrations at Γ with pressure", "method": {"name": "harmonic modes at Γ, from force constants by displacements in r²SCAN+U, in cells with 2% less and more volume, with the shape and atoms relaxed, in the same magnetic order", "program": "The DFT code, with our own scripts for the modes and their slopes", "known_error": "We haven't tested a magnet's slopes against measurement, but in 14 insulators without moments, half of 62 measured slopes, all under 10 cm⁻¹ per GPa, were met within 0.4."}, "notes": ["A Grüneisen parameter is −d ln ν/d ln V, and a slope is that times the frequency over the bulk modulus, both at zero pressure and 0 K.", "Under 50 cm⁻¹ neither a Grüneisen parameter nor a slope counts as a value, since a small error in the forces can change them much.", "In our tests, two codes' Grüneisen parameters differed by up to 0.15 for lines above 170 cm⁻¹, and mostly by up to 0.4 for those from 90 to 150, and none under 90 was compared. For a line near 90 cm⁻¹ that pressure softens fast, they were −5.9 and −4.4.", "Polar modes are taken at their transverse frequencies.", "The remaining notes are on the crystal's structure and ground state.", "r²SCAN+U can choose the wrong magnetic order, or give one to a crystal that really has none.", "A U can give moments to a compound with one d electron that really has none, as it does the metal SrVO₃, and VO₂, whose ions really pair."], "caution": "Some of these results are doubtful; see the notes after them.", "structure": {"cell": {"a": 8.91, "c": 9.07}, "sites": [["Zn", "8c", 0.1182, 0.6182, 0], ["V", "4a", 0, 0, 0.164], ["P", "8c", 0.1937, 0.6937, 0.6448], ["O", "4a", 0, 0, 0.3382], ["O", "8c", 0.105, 0.605, 0.5275], ["O", "8c", 0.1493, 0.6493, 0.797], ["O", "16d", 0.1354, 0.173, 0.6121]], "relaxed_in": "r²SCAN+U (U = 1 eV on V)", "starting_structure": "a measured one from the Crystallography Open Database"}, "values": {"highest_mode_slope_cm-1_per_GPa": 9.2, "highest_mode_gruneisen_parameter": 0.57, "least_gruneisen_parameter_of_modes_from_50_cm-1": null, "modes": [{"frequency_cm-1": 47, "symmetry": "A2", "allowed_in": "neither Raman nor infrared", "gruneisen_parameter": null, "slope_cm-1_per_GPa": null, "kinetic_energy_and_motion": "O 51%, V 48%"}, {"frequency_cm-1": 56, "symmetry": "E", "allowed_in": "Raman and infrared", "gruneisen_parameter": null, "slope_cm-1_per_GPa": null, "kinetic_energy_and_motion": "O 79%, Zn 18%"}, {"frequency_cm-1": 92, "symmetry": "E", "allowed_in": "Raman and infrared", "gruneisen_parameter": -1.5, "slope_cm-1_per_GPa": -1.7, "kinetic_energy_and_motion": "Zn 53%, O 32%"}, {"frequency_cm-1": 101, "symmetry": "A2", "allowed_in": "neither Raman nor infrared", "gruneisen_parameter": 0.2, "slope_cm-1_per_GPa": 0.2, "kinetic_energy_and_motion": "Zn 84%"}, {"frequency_cm-1": 107, "symmetry": "B1", "allowed_in": "Raman", "gruneisen_parameter": 0.7, "slope_cm-1_per_GPa": 1.0, "kinetic_energy_and_motion": "Zn 89%"}, {"frequency_cm-1": 124, "symmetry": "B2", "allowed_in": "Raman", "gruneisen_parameter": null, "slope_cm-1_per_GPa": null, "kinetic_energy_and_motion": "O 82%"}, {"frequency_cm-1": 125, "symmetry": "B1", "allowed_in": "Raman", "gruneisen_parameter": -1.1, "slope_cm-1_per_GPa": -1.7, "kinetic_energy_and_motion": "O 90%"}, {"frequency_cm-1": 125, "symmetry": "B2", "allowed_in": "Raman", "gruneisen_parameter": 0.6, "slope_cm-1_per_GPa": 1.0, "kinetic_energy_and_motion": "Zn 54%, O 32%"}, {"frequency_cm-1": 131, "symmetry": "E", "allowed_in": "Raman and infrared", "gruneisen_parameter": -0.3, "slope_cm-1_per_GPa": -0.6, "kinetic_energy_and_motion": "O 55%, Zn 24%"}, {"frequency_cm-1": 132, "symmetry": "A1", "allowed_in": "Raman and infrared", "gruneisen_parameter": 0.2, "slope_cm-1_per_GPa": 0.3, "kinetic_energy_and_motion": "O 69%, V 16%"}, {"frequency_cm-1": 134, "symmetry": "A2", "allowed_in": "neither Raman nor infrared", "gruneisen_parameter": -1.7, "slope_cm-1_per_GPa": -3.0, "kinetic_energy_and_motion": "O 72%"}, {"frequency_cm-1": 156, "symmetry": "E", "allowed_in": "Raman and infrared", "gruneisen_parameter": 0.4, "slope_cm-1_per_GPa": 0.9, "kinetic_energy_and_motion": "O 86%"}, {"frequency_cm-1": 158, "symmetry": "A1", "allowed_in": "Raman and infrared", "gruneisen_parameter": -0.2, "slope_cm-1_per_GPa": -0.3, "kinetic_energy_and_motion": "Zn 47%, O 29%"}, {"frequency_cm-1": 182, "symmetry": "E", "allowed_in": "Raman and infrared", "gruneisen_parameter": 0.61, "slope_cm-1_per_GPa": 1.4, "kinetic_energy_and_motion": "O 53%, Zn 43%"}, {"frequency_cm-1": 196, "symmetry": "E", "allowed_in": "Raman and infrared", "gruneisen_parameter": 1.54, "slope_cm-1_per_GPa": 3.9, "kinetic_energy_and_motion": "Zn 47%, O 37%"}, {"frequency_cm-1": 210, "symmetry": "A1", "allowed_in": "Raman and infrared", "gruneisen_parameter": 0.69, "slope_cm-1_per_GPa": 1.9, "kinetic_energy_and_motion": "O 42%, Zn 34%, V 23%"}, {"frequency_cm-1": 237, "symmetry": "B2", "allowed_in": "Raman", "gruneisen_parameter": -0.12, "slope_cm-1_per_GPa": -0.4, "kinetic_energy_and_motion": "Zn 53%, O 32%, P 16%"}, {"frequency_cm-1": 250, "symmetry": "E", "allowed_in": "Raman and infrared", "gruneisen_parameter": 1.24, "slope_cm-1_per_GPa": 4.0, "kinetic_energy_and_motion": "O 69%, Zn 19%"}, {"frequency_cm-1": 256, "symmetry": "B2", "allowed_in": "Raman", "gruneisen_parameter": 1.15, "slope_cm-1_per_GPa": 3.8, "kinetic_energy_and_motion": "Zn 56%, O 39%"}, {"frequency_cm-1": 257, "symmetry": "E", "allowed_in": "Raman and infrared", "gruneisen_parameter": 0.57, "slope_cm-1_per_GPa": 1.9, "kinetic_energy_and_motion": "O 77%"}, {"frequency_cm-1": 258, "symmetry": "B1", "allowed_in": "Raman", "gruneisen_parameter": 0.73, "slope_cm-1_per_GPa": 2.4, "kinetic_energy_and_motion": "O 93%"}, {"frequency_cm-1": 278, "symmetry": "E", "allowed_in": "Raman and infrared", "gruneisen_parameter": 0.88, "slope_cm-1_per_GPa": 3.2, "kinetic_energy_and_motion": "O 59%, Zn 28%"}, {"frequency_cm-1": 284, "symmetry": "A1", "allowed_in": "Raman and infrared", "gruneisen_parameter": 0.1, "slope_cm-1_per_GPa": 0.3, "kinetic_energy_and_motion": "O 47%, Zn 37%"}, {"frequency_cm-1": 285, "symmetry": "A2", "allowed_in": "neither Raman nor infrared", "gruneisen_parameter": 0.43, "slope_cm-1_per_GPa": 1.6, "kinetic_energy_and_motion": "O 90%"}, {"frequency_cm-1": 290, "symmetry": "E", "allowed_in": "Raman and infrared", "gruneisen_parameter": 0.42, "slope_cm-1_per_GPa": 1.6, "kinetic_energy_and_motion": "O 69%"}, {"frequency_cm-1": 308, "symmetry": "A1", "allowed_in": "Raman and infrared", "gruneisen_parameter": 1.66, "slope_cm-1_per_GPa": 6.6, "kinetic_energy_and_motion": "O 53%, Zn 35%"}, {"frequency_cm-1": 329, "symmetry": "B2", "allowed_in": "Raman", "gruneisen_parameter": 1.12, "slope_cm-1_per_GPa": 4.7, "kinetic_energy_and_motion": "O 64%, Zn 20%, P 16%"}, {"frequency_cm-1": 331, "symmetry": "B1", "allowed_in": "Raman", "gruneisen_parameter": 1.35, "slope_cm-1_per_GPa": 5.8, "kinetic_energy_and_motion": "O 66%, P 32%"}, {"frequency_cm-1": 344, "symmetry": "E", "allowed_in": "Raman and infrared", "gruneisen_parameter": 0.54, "slope_cm-1_per_GPa": 2.4, "kinetic_energy_and_motion": "V 56%, O 39%"}, {"frequency_cm-1": 351, "symmetry": "A2", "allowed_in": "neither Raman nor infrared", "gruneisen_parameter": 1.13, "slope_cm-1_per_GPa": 5.1, "kinetic_energy_and_motion": "O 64%, P 27%"}, {"frequency_cm-1": 414, "symmetry": "E", "allowed_in": "Raman and infrared", "gruneisen_parameter": 1.58, "slope_cm-1_per_GPa": 8.4, "kinetic_energy_and_motion": "V 54%, O 39%"}, {"frequency_cm-1": 416, "symmetry": "B1", "allowed_in": "Raman", "gruneisen_parameter": 0.54, "slope_cm-1_per_GPa": 2.9, "kinetic_energy_and_motion": "O 100%"}, {"frequency_cm-1": 437, "symmetry": "E", "allowed_in": "Raman and infrared", "gruneisen_parameter": 0.72, "slope_cm-1_per_GPa": 4.0, "kinetic_energy_and_motion": "O 89%"}, {"frequency_cm-1": 450, "symmetry": "E", "allowed_in": "Raman and infrared", "gruneisen_parameter": 0.69, "slope_cm-1_per_GPa": 4.0, "kinetic_energy_and_motion": "O 83%"}, {"frequency_cm-1": 456, "symmetry": "B2", "allowed_in": "Raman", "gruneisen_parameter": 0.8, "slope_cm-1_per_GPa": 4.7, "kinetic_energy_and_motion": "O 87%"}, {"frequency_cm-1": 463, "symmetry": "A1", "allowed_in": "Raman and infrared", "gruneisen_parameter": 0.84, "slope_cm-1_per_GPa": 5.0, "kinetic_energy_and_motion": "O 89%"}, {"frequency_cm-1": 486, "symmetry": "A2", "allowed_in": "neither Raman nor infrared", "gruneisen_parameter": 0.87, "slope_cm-1_per_GPa": 5.5, "kinetic_energy_and_motion": "O 96%"}, {"frequency_cm-1": 556, "symmetry": "A2", "allowed_in": "neither Raman nor infrared", "gruneisen_parameter": 0.09, "slope_cm-1_per_GPa": 0.7, "kinetic_energy_and_motion": "O 83%, P 17%"}, {"frequency_cm-1": 557, "symmetry": "E", "allowed_in": "Raman and infrared", "gruneisen_parameter": 0.21, "slope_cm-1_per_GPa": 1.5, "kinetic_energy_and_motion": "O 69%, P 28%"}, {"frequency_cm-1": 557, "symmetry": "B2", "allowed_in": "Raman", "gruneisen_parameter": 0.17, "slope_cm-1_per_GPa": 1.2, "kinetic_energy_and_motion": "O 66%, P 32%"}, {"frequency_cm-1": 557, "symmetry": "A1", "allowed_in": "Raman and infrared", "gruneisen_parameter": 0.13, "slope_cm-1_per_GPa": 1.0, "kinetic_energy_and_motion": "O 64%, P 33%"}, {"frequency_cm-1": 578, "symmetry": "B1", "allowed_in": "Raman", "gruneisen_parameter": 0.22, "slope_cm-1_per_GPa": 1.6, "kinetic_energy_and_motion": "O 78%, P 21%"}, {"frequency_cm-1": 586, "symmetry": "E", "allowed_in": "Raman and infrared", "gruneisen_parameter": 0.2, "slope_cm-1_per_GPa": 1.5, "kinetic_energy_and_motion": "O 74%, P 22%"}, {"frequency_cm-1": 655, "symmetry": "A1", "allowed_in": "Raman and infrared", "gruneisen_parameter": 0.57, "slope_cm-1_per_GPa": 4.8, "kinetic_energy_and_motion": "O 69%, P 30%"}, {"frequency_cm-1": 667, "symmetry": "B2", "allowed_in": "Raman", "gruneisen_parameter": 0.64, "slope_cm-1_per_GPa": 5.5, "kinetic_energy_and_motion": "O 76%, P 23%"}, {"frequency_cm-1": 672, "symmetry": "E", "allowed_in": "Raman and infrared", "gruneisen_parameter": 0.69, "slope_cm-1_per_GPa": 6.0, "kinetic_energy_and_motion": "O 76%, P 18%"}, {"frequency_cm-1": 931, "symmetry": "B1", "allowed_in": "Raman", "gruneisen_parameter": 0.42, "slope_cm-1_per_GPa": 5.0, "kinetic_energy_and_motion": "O 63%, P 37%; stretches P–O"}, {"frequency_cm-1": 935, "symmetry": "E", "allowed_in": "Raman and infrared", "gruneisen_parameter": 0.41, "slope_cm-1_per_GPa": 4.9, "kinetic_energy_and_motion": "O 63%, P 37%; stretches P–O"}, {"frequency_cm-1": 967, "symmetry": "E", "allowed_in": "Raman and infrared", "gruneisen_parameter": 0.41, "slope_cm-1_per_GPa": 5.1, "kinetic_energy_and_motion": "O 87%; stretches P–O"}, {"frequency_cm-1": 972, "symmetry": "B2", "allowed_in": "Raman", "gruneisen_parameter": 0.4, "slope_cm-1_per_GPa": 5.0, "kinetic_energy_and_motion": "O 90%; stretches P–O"}, {"frequency_cm-1": 976, "symmetry": "A1", "allowed_in": "Raman and infrared", "gruneisen_parameter": 0.38, "slope_cm-1_per_GPa": 4.8, "kinetic_energy_and_motion": "O 92%; stretches P–O"}, {"frequency_cm-1": 984, "symmetry": "A2", "allowed_in": "neither Raman nor infrared", "gruneisen_parameter": 0.19, "slope_cm-1_per_GPa": 2.4, "kinetic_energy_and_motion": "O 61%, P 30%; stretches P–O"}, {"frequency_cm-1": 994, "symmetry": "E", "allowed_in": "Raman and infrared", "gruneisen_parameter": 0.47, "slope_cm-1_per_GPa": 6.0, "kinetic_energy_and_motion": "O 62%, P 38%; stretches P–O"}, {"frequency_cm-1": 1020, "symmetry": "A1", "allowed_in": "Raman and infrared", "gruneisen_parameter": -0.14, "slope_cm-1_per_GPa": -1.9, "kinetic_energy_and_motion": "O 78%, V 21%; stretches V–O"}, {"frequency_cm-1": 1052, "symmetry": "A1", "allowed_in": "Raman and infrared", "gruneisen_parameter": 0.26, "slope_cm-1_per_GPa": 3.5, "kinetic_energy_and_motion": "O 65%, P 33%; stretches P–O"}, {"frequency_cm-1": 1060, "symmetry": "B2", "allowed_in": "Raman", "gruneisen_parameter": 0.3, "slope_cm-1_per_GPa": 4.1, "kinetic_energy_and_motion": "O 66%, P 34%; stretches P–O"}, {"frequency_cm-1": 1080, "symmetry": "A2", "allowed_in": "neither Raman nor infrared", "gruneisen_parameter": 0.06, "slope_cm-1_per_GPa": 0.9, "kinetic_energy_and_motion": "O 73%, V 18%; stretches V–O"}, {"frequency_cm-1": 1219, "symmetry": "A1", "allowed_in": "Raman and infrared", "gruneisen_parameter": 0.6, "slope_cm-1_per_GPa": 9.4, "kinetic_energy_and_motion": "O 68%, P 32%; stretches P–O"}, {"frequency_cm-1": 1239, "symmetry": "E", "allowed_in": "Raman and infrared", "gruneisen_parameter": 0.57, "slope_cm-1_per_GPa": 9.0, "kinetic_energy_and_motion": "O 67%, P 33%; stretches P–O"}, {"frequency_cm-1": 1243, "symmetry": "B2", "allowed_in": "Raman", "gruneisen_parameter": 0.57, "slope_cm-1_per_GPa": 9.2, "kinetic_energy_and_motion": "O 67%, P 33%; stretches P–O"}], "bulk_modulus_GPa": 78, "percent_change_of_axes_for_1_percent_of_volume": {"a": 0.26, "c": 0.48}}, "ground_state": {"method": "r²SCAN+U", "program": "dft", "energy_above_hull_meV_per_atom": 5, "magnetic_order": "antiferromagnetic"}, "notes_on_the_results": {"notes": ["The lines at 56 and 124 cm⁻¹ move too unevenly on the two sides to have a single slope. Squeezing and stretching give Grüneisen parameters of −6.30 and −12.06 at 56 cm⁻¹; −0.51 and −1.91 at 124 cm⁻¹. Any other figure for such a line is the mean of the two sides', and counts as no value.", "A separate calculation of its harmonic spectrum, by frozen waves, found no imaginary mode at its own wavevectors."]}, "run_times": {"this_property": ["r²SCAN+U relaxation in a fixed cell, 5 runs (28 atoms, 5×5×5 k-mesh, spin-polarised): from 47 s (2 steps) to 84 s (5 steps) on 16 vCPUs (AMD EPYC), summing to 5.2 min.", "r²SCAN+U finite-difference Γ-point phonons with their ground state, 3 runs (28 atoms, 3×3×3 k-mesh, spin-polarised): 7.5 to 8.1 min each on 16 vCPUs (AMD EPYC), summing to 23 min.", "Together these used 7.6 vCPU-hours."]}}